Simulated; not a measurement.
{"formula": "BaSm2O4", "space_group": "Pnma", "property": "relaxed structure and formation energy", "method": {"name": "r²SCAN", "program": "our DFT code", "known_error": "On compounds of trivalent lanthanides with 4f in the core in our tests, it missed measured volumes by 1.5% and five formation enthalpies by 0.1 eV per atom on average. Its competing phases and elements may have used any of our builds. Put on one zero, their energies agreed within 0.13 meV per atom in nine of ten, but about one magnetic run in fifty ended in another state."}, "notes": ["A learned potential took the relaxation's first steps, and DFT finished it. No distortion of lower symmetry was looked for, except any that an order of spins or orbitals brings, so the crystal may be unstable against one.", "The hull is built from a list of measured and predicted phases of these elements, in the same method. Most of those were relaxed by a learned potential and then loosely by DFT, which in a few left the potential's cell as it was.", "A label such as Sm1 counts that element's sites, in the structure's order.", "The formation energy is relative to bcc Ba, rhombohedral Sm and O₂ molecules.", "Sm is calculated as trivalent, with its 4f electrons held in the core, so their moment and levels are left out. Its PAW file is pslibrary's, regenerated with an added f projector that was set by agreement with VASP.", "Holding 4f in the core leaves false steps in formation energy from one lanthanide to the next. In our tests against measurement, and relative to La₂O₃, the sesquioxides in plain r²SCAN are bound too weakly by 0.4 eV for each Pr, 0.25 for Nd and 0.1 for Sm, and too strongly by up to 0.1 for Tb to Er and 0.2 for Tm. Gd's and Lu's, with 4f in the valence, are 0.15 and 0.2 too weak on that scale. The steps are smaller in alloys. The energy above the hull mostly cancels these steps. A frozen 4f shell overstates the lanthanides' contraction. In our r²SCAN tests against measured cells, insulators' volumes were typically 2% too large with Pr or Nd and 1 to 2% too small with Dy to Tm, against 0.5% too large with Y, La or Lu. Sm's empty 4f level may really lie below the conduction band, and narrow the gap.", "The gap in r²SCAN is usually too narrow, unless a real 4f level lies inside it."], "caution": "Some of these results are doubtful; see the notes after them.", "structure": {"cell": {"a": 10.553, "b": 3.554, "c": 12.365}, "sites": [["Ba", "4c", 0.2483, 0.25, 0.1479], ["Sm", "4c", 0.0779, 0.25, 0.3888], ["Sm", "4c", 0.0765, 0.25, 0.8888], ["O", "4c", 0.0709, 0.25, 0.5759], ["O", "4c", 0.2888, 0.25, 0.8333], ["O", "4c", 0.3795, 0.25, 0.5184], ["O", "4c", 0.484, 0.25, 0.2827]], "relaxed_in": "r²SCAN", "before_relaxation": {"source": "a calculated one from the Materials Project", "space_group": "Pnma", "cell": {"a": 10.587, "b": 3.561, "c": 12.383}, "sites": [["Ba", "4c", 0.248, 0.25, 0.1483], ["Sm", "4c", 0.0771, 0.25, 0.3888], ["Sm", "4c", 0.0768, 0.25, 0.889], ["O", "4c", 0.0707, 0.25, 0.5755], ["O", "4c", 0.2894, 0.25, 0.8341], ["O", "4c", 0.3804, 0.25, 0.5183], ["O", "4c", 0.4828, 0.25, 0.2826]]}}, "values": {"formation_energy_eV_per_atom": -3.479, "energy_above_hull_meV_per_atom": 0, "band_gap_eV": 3.67, "gap_is_direct": true, "least_direct_gap_eV": 3.67, "density_g_per_cm3": 7.19, "volume_Å3_per_atom": 16.56, "magnetic_order_without_4f_moments": "none", "dimensions_of_bonding": 3, "is_polar": false, "nearest_neighbours_Å": {"Sm–O": 2.3, "Ba–O": 2.75}, "neighbours": {"Ba": "8 O at 2.75 to 2.99 Å", "Sm1 and Sm2": "6 O at 2.30 to 2.44 Å [SmO₆ octahedron, angles 78 to 108°]", "O1 and O2": "3 Sm at 2.31 to 2.41 Å and 2 Ba at 2.76 to 2.93 Å", "O3": "3 Sm (1 at 2.37 and 2 at 2.44 Å) and 2 Ba at 2.75 Å", "O4": "3 Sm (2 at 2.30 and 1 at 2.34 Å) and 2 Ba at 2.92 and 2.99 Å"}, "shortest_distances_of_other_pairs_Å": {"Ba–Sm": 3.48, "Ba–Ba": 3.55, "Sm–Sm": 3.55}, "lowest_mixture_of_other_formulas": [{"formula": "Sm2O3", "space_group": "Ia-3", "share_of_atoms": 0.714, "formation_energy_eV_per_atom": -3.729, "structure_is_from": "the Materials Project"}, {"formula": "BaO", "space_group": "Fm-3m", "share_of_atoms": 0.286, "formation_energy_eV_per_atom": -2.759, "structure_is_from": "the Materials Project"}], "energy_above_that_mixture_meV_per_atom": -27}, "notes_on_the_results": {"notes": ["Through its 8 O, Ba shares faces with 2 Ba and 2 Sm, edges with 5 Sm, and corners with 2 Ba and 8 Sm. Through its 6 O, Sm1 shares faces with 2 Ba, edges with 4 Sm, and corners with 6 Ba and 4 Sm (Sm–O–Sm 119 to 129°). Through its 6 O, Sm2 shares edges with 5 Ba and 4 Sm, and corners with 2 Ba and 4 Sm (Sm–O–Sm 119 to 129°).", "Learned potentials relaxed some other structures of this formula and put them higher, and DFT didn't calculate them, so one may still be lower. The nearest is in space group Cmcm, and is estimated to lie about 40 meV per atom higher.", "The relaxed crystal is itself among the listed phases, one from the Materials Project, and the Materials Project or the COD lists a sample in its space group.", "No moments survive from a start with parallel spins.", "The band gap is direct, at Γ."]}, "run_times": {"relaxation_and_ground_state": ["The learned potential PET-OMat, first guess at the structure, which DFT may not use (28 atoms): 10 s on 4 vCPUs (AMD EPYC).", "Our DFT code, r²SCAN single point (28 atoms, 24 k-points, spin-polarised): 30 s on 4 vCPUs (AMD EPYC).", "Our DFT code, r²SCAN single point (28 atoms, 108 k-points): 13 s on 16 vCPUs (AMD EPYC).", "Our DFT code, r²SCAN relaxation (28 atoms, 24 k-points, 5 steps): 17 s on 16 vCPUs (AMD EPYC).", "Our DFT code, r²SCAN single point with band energies (28 atoms, 24 k-points, bands at 51 k-points): 19 s on 16 vCPUs (AMD EPYC).", "Our DFT code, r²SCAN single point with band energies (28 atoms, 24 k-points, bands at 4 k-points): 20 s on 4 vCPUs (AMD EPYC).", "Together these used 17 vCPU-minutes."]}}